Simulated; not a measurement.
{"formula": "K4Cd2PbSn", "space_group": "Amm2", "property": "Bader charges", "method": {"name": "r²SCAN, with Bader's analysis of the density", "program": "our DFT code", "known_error": "In our tests on over 100 crystals, our DFT code's and VASP's mean charges of an element differed by 0.01 e in the median, and by about 0.3 e at most, in perchlorates, where our DFT code's match a calculation with all the electrons."}, "notes": ["A Bader charge is not an oxidation state: in a salt it's usually smaller, and in an alloy it also counts how the atoms share the space.", "Our own script averages the atoms' charges, and gives any maximum of the density on a bond between two like atoms of a non-metal or metalloid to those atoms.", "The values leave out spin–orbit coupling.", "The remaining notes are on the crystal's structure and ground state.", "The ground state's two gaps alone don't show whether spin–orbit coupling has inverted the bands.", "Without spin–orbit coupling, the gap in r²SCAN of a compound of Pb, Bi or Po can be far wider than the real one, as it is in PbTe and Bi₂Te₃."], "structure": {"cell": {"a": 6.479, "b": 10.977, "c": 8.613}, "sites": [["K", "4d", 0, 0.1721, 0], ["K", "4e", 0.5, 0.1735, 0.2891], ["Cd", "4c", 0.2509, 0, 0.6486], ["Pb", "2a", 0, 0, 0.3775], ["Sn", "2b", 0.5, 0, 0.9126]], "relaxed_in": "r²SCAN", "starting_structure": "a calculated one from the Open Quantum Materials Database"}, "values": {"mean_charges_e": {"K": 0.73, "Cd": -0.3, "Pb": -1.15, "Sn": -1.16}, "mean_basin_volumes_Å3": {"K": 26.6, "Cd": 41.0, "Pb": 59.5, "Sn": 58.6}}, "ground_state": {"method": "r²SCAN", "program": "our DFT code", "energy_above_hull_meV_per_atom": 0, "magnetic_order": "none"}, "run_times": {"this_property": ["Our DFT code, r²SCAN single point with Bader charges (8 atoms, 144 k-points): 48 s on 4 vCPUs (Intel Xeon)."]}}